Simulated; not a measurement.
{"formula": "Sr2PdIrO6", "space_group": "C2/m", "property": "lattice thermal conductivity", "of": {"temperature_K": 300}, "method": {"name": "the phonons' Boltzmann equation with three-phonon, four-phonon and isotope scattering but none by spins, and wave-like tunnelling between branches, on forces from r²SCAN", "program": "The DFT code, phono3py 4.13 and FourPhonon 1.3, with our own scripts for the force constants", "known_error": "In our test of r²SCAN near 300 K on 44 crystals that are bonded in three dimensions, it lay typically 13% above single crystals' measured values and 50% above polycrystals', and one in ten was off by a factor of 2. None of those was a metal or a magnet, or held hydrogen."}, "notes": ["The crystal is taken as perfectly ordered, and any mixing of its elements on one kind of site, as in a solid solution, would usually lower the conductivity, and greatly if their masses differ widely.", "The conductivity is a mean over directions, for the perfect lattice as it is at 0 K, whether or not that survives to this temperature.", "The force constants were fitted to the forces in 70 randomly displaced supercells, with Born charges found by perturbation theory with PBEsol+U, on the crystal as relaxed in that, with a U of 2.5 eV on Ir.", "The forces are those of the antiferromagnetic state that was calculated, at 0 K. Heat that the spins carry is left out, and so is their scattering of phonons. That scattering would lower the lattice's part, above all where the spins are disordered. In our test at 300 K, MnF₂, MnO and MnTe, and NiO and Fe₂O₃ with a U, came out at 0.7 to 1.4 times their measured conductivities, but Cr₂O₃ at 3.4 times.", "The strongest bonds set the cubic forces' share, which says little of a loosely held atom.", "The carriers' medians are weighted by the heat that each mode carries, and that of the free path needn't be the product of the other two. These medians follow whichever modes still carry the heat, so more scattering can raise them.", "Branches are counted from the lowest at each wavevector.", "The phonons' mesh has 990 wavevectors, and a listed mode's share of the heat is that of all its equivalent wavevectors together. The modes nearest Γ also stand for the longer waves that the mesh misses, so their shares, and those of the lowest frequencies, depend on the mesh.", "Tunnelling between branches is in the conductivity, and is left out of the shares of the heat and of the medians.", "An element's sites are numbered in the order in which the structure lists them.", "The heat capacity and the diffusivity too are the vibrations' alone.", "Wavevectors q are in the reciprocal axes of the conventional cell.", "The values leave out spin–orbit coupling.", "The remaining notes are on the crystal's structure and ground state.", "With spin–orbit coupling a gap in r²SCAN is usually too narrow, so it needn't be nearer the real one than the gap without.", "The magnetic orders were compared without spin–orbit coupling, which is strong on Ir, and can change which is lowest.", "r²SCAN can choose the wrong magnetic order, or give one to a crystal that really has none."], "caution": "The crystal's structure or ground state is in some doubt; see the notes after the results.", "structure": {"cell": {"a": 10.557, "b": 5.388, "c": 5.042, "beta": 109.39}, "sites": [["Sr", "4i", 0.2284, 0, 0.7118], ["Pd", "2a", 0, 0, 0], ["Ir", "2d", 0, 0.5, 0.5], ["O", "4i", 0.326, 0, 0.2273], ["O", "8j", 0.0723, 0.2485, 0.3083]], "relaxed_in": "r²SCAN", "starting_structure": "a calculated one from the Alexandria database"}, "values": {"conductivity_W_per_m_K": 6.5, "conductivity_by_axis_W_per_m_K": {"a": 4.8, "b": 6.0, "c": 8.0}, "principal_conductivities_W_per_m_K": [4.8, 6.0, 8.6], "isotopically_pure_conductivity_W_per_m_K": 6.5, "conductivity_in_100_nm_grains_W_per_m_K": 4.1, "conductivity_by_axis_within_one_100_nm_grain_W_per_m_K": {"a": 2.9, "b": 4.2, "c": 5.0}, "frequency_below_which_heat_is_carried_in_100_nm_grains_cm-1": {"50%": 68, "90%": 184}, "percent_of_heat_by_the_lowest_three_branches_in_100_nm_grains": 73, "lattice_thermal_diffusivity_mm2_per_s": 2.6, "isochoric_heat_capacity_MJ_per_m3_K": 2.45, "heat_carriers": {"median_free_path_nm": 42, "median_speed_km_per_s": 2.8, "median_lifetime_ps": 14, "percent_of_heat_capacity_that_carries_half_the_heat": 0.81}, "frequency_below_which_heat_is_carried_cm-1": {"50%": 51, "90%": 141}, "percent_of_heat_by_frequency_cm-1": {"0 to 25": 14, "25 to 50": 35, "50 to 75": 22, "75 to 100": 11, "100 to 125": 5, "125 to 150": 4, "150 to 175": 2, "175 to 200": 1, "200 to 225": 1, "over 225": 5}, "percent_of_heat_by_branch": {"1": 26, "2": 28, "3": 28, "4": 3, "5": 1, "6": 1, "7 to 30": 11}, "modes_that_carry_the_most_heat": [{"branch": 2, "at": "q = (1/5, 0, −1/11)", "equivalent_wavevectors": 2, "frequency_cm-1": 19, "speed_km_per_s": 4.1, "lifetime_ps": 120, "percent_of_heat": 3.7}, {"branch": 3, "at": "q = (0, 0, 1/11)", "equivalent_wavevectors": 2, "frequency_cm-1": 38, "speed_km_per_s": 5.9, "lifetime_ps": 56, "percent_of_heat": 3.3}, {"branch": 3, "at": "q = (1/5, 0, 0)", "equivalent_wavevectors": 2, "frequency_cm-1": 31, "speed_km_per_s": 4.5, "lifetime_ps": 73, "percent_of_heat": 2.7}, {"branch": 2, "at": "q = (1/5, 0, 0)", "equivalent_wavevectors": 2, "frequency_cm-1": 19, "speed_km_per_s": 3.6, "lifetime_ps": 98, "percent_of_heat": 2.2}, {"branch": 3, "at": "q = (0, 1/9, 0)", "equivalent_wavevectors": 2, "frequency_cm-1": 39, "speed_km_per_s": 5.5, "lifetime_ps": 34, "percent_of_heat": 2.1}, {"branch": 3, "at": "q = (0, 1/9, 1/11)", "equivalent_wavevectors": 4, "frequency_cm-1": 57, "speed_km_per_s": 5.8, "lifetime_ps": 17, "percent_of_heat": 1.8}, {"branch": 1, "at": "q = (1/5, 1/9, 0)", "equivalent_wavevectors": 4, "frequency_cm-1": 26, "speed_km_per_s": 3.0, "lifetime_ps": 59, "percent_of_heat": 1.7}, {"branch": 3, "at": "q = (1/5, 0, −1/11)", "equivalent_wavevectors": 2, "frequency_cm-1": 33, "speed_km_per_s": 4.3, "lifetime_ps": 48, "percent_of_heat": 1.6}], "heat_capacity_weighted_anharmonic_linewidth_percent_of_frequency": 2.2, "cubic_forces_at_classical_thermal_displacements_percent_of_harmonic": 16, "four_phonon_percent_of_heat_carrying_phonons_scattering": 9, "tunnelling_percent_of_conductivity": 4}, "ground_state": {"method": "r²SCAN", "program": "dft", "energy_above_hull_meV_per_atom": 29, "magnetic_order": "antiferromagnetic"}, "notes_on_the_results": {"notes": ["The direction of the lowest principal value lies 4° from a.", "The conductivity would be 10% higher without four-phonon scattering, and 1% lower in the relaxation-time approximation.", "Our own correction for the longest sound waves, which phono3py's mesh samples poorly, gives 13% of the conductivity.", "The grains' walls are taken to scatter every phonon. The conductivity in grains includes 0.25 W/(m K) of tunnelling, which was calculated again with the walls' scattering added to the modes' widths. The values by axis within one grain include tunnelling.", "Tunnelling isn't calculated again for the mean values without four-phonon scattering and with one isotope of each element, but is held at 0.24 W/(m K).", "By the fitted force constants, the lowest optical mode at Γ is 112 cm⁻¹, moving the atoms mostly along b, with 67% of its kinetic energy on Sr and 17% on Ir; and the lowest mode of the waves that double the cell, at the zone-boundary point q = (1, 0, 0), is 26 cm⁻¹, moving the atoms mostly along b, with 72% of its kinetic energy on Sr and 28% on O (27% on O2). Under 40 cm⁻¹ the fit can be off by tens of cm⁻¹, and can hide a weak instability. A mode can be low because its atoms are heavy, so these shares needn't show which atom is held most loosely.", "A separate calculation of its harmonic spectrum, by frozen waves, found no imaginary mode at its own wavevectors.", "The remaining notes are on the crystal's structure and ground state.", "Without a U, the gap in r²SCAN of a compound with moments on an open d shell can be several times too narrow."]}, "run_times": {"this_property": ["Drawing of randomly displaced supercells: 2 s on 4 vCPUs (AMD EPYC).", "r²SCAN single point, 74 runs (spin-polarised): from 19 s (60 atoms, 2×2×2 k-mesh) to 89 s (100 atoms, 12 k-points) on 16 vCPUs, summing to 51 min.", "PBEsol+U single point, 12 runs (20 atoms, spin-polarised): from 8 s (24 k-points, light settings) to 23 s (45 k-points) on 4 vCPUs (AMD EPYC), summing to 3.0 min.", "PBEsol+U single point, 2 runs (20 atoms, 192 k-points, spin-polarised): 16 to 19 s each on 16 vCPUs.", "PBEsol+U search for the lowest filling of the orbitals, 2 runs (20 atoms, 12 k-points, spin-polarised, light settings): 9 s each on 4 vCPUs (AMD EPYC).", "PBEsol+U relaxation (20 atoms, 72 k-points, spin-polarised, 7 steps): 24 s on 16 vCPUs (AMD EPYC).", "PBEsol+U single point with band energies, 3 runs (20 atoms, 192 k-points, spin-polarised): from 19 s (bands at 36 k-points) to 30 s (bands at 155 k-points) on 16 vCPUs (AMD EPYC), summing to 71 s.", "PBEsol+U DFPT permittivity and Born charges with their ground state (20 atoms, 192 k-points, 405-point k-mesh for the density and further k-points of its own for the field's response, spin-polarised): 4.2 min on 32 vCPUs (AMD EPYC).", "phono3py and FourPhonon, phonon Boltzmann transport with three-phonon scattering and randomly sampled four-phonon processes, after a fit of force constants to given forces (10 atoms, 990 three-phonon q-points): 5.3 min on 16 vCPUs (AMD EPYC).", "Together these used 18 vCPU-hours."]}}